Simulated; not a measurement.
{"formula": "CaB2C2", "space_group": "I4/mcm", "property": "surface energy and band edges", "of": {"face": "(1 0 1)", "termination": "B, with C at 0.09 Å beneath it as cut"}, "method": {"name": "r²SCAN on a slab, with HSE06 for the band edges that are marked so", "program": "dft", "known_error": "In our tests on ten faces, ionisation energies were on average 0.4 eV off in HSE06 and 0.8 in r²SCAN, and up to 1.1 and 1.7 too low (MgO), and seven faces' affinities 0.3 and 0.4 eV off on average, and up to 0.9 and 1.2; the surface energy is untested."}, "notes": ["Those differ slightly, which adds to the error of any difference between the runs, and can by itself fail a check.", "The band edges are the crystal's own, and leave out the face's states in the gap.", "The cut breaks 16.4 Ca–C (2.73 Å) and 8.2 B–C (1.60 Å) bonds per nm², for the two new faces together.", "The slab is bare and stoichiometric. A learned potential (PET-OMat) chose its cut and starting positions, from which r²SCAN relaxed it, with its middle held. A reconstruction may have been missed."], "structure": {"cell": {"a": 5.346, "c": 7.391}, "sites": [["Ca", "4a", 0, 0, 0.25], ["B", "8h", 0.1385, 0.6385, 0], ["C", "8h", 0.3404, 0.8404, 0]], "relaxed_in": "r²SCAN", "starting_structure": "a calculated one from the Materials Project", "slab": {"atoms": 50, "thickness_A": 21.7, "surface_cell": {"a": 5.29, "b": 5.29, "gamma": 60.7}}}, "values": {"surface_energy_J_per_m2": 1.49, "ionisation_energy_eV": 4.41, "electron_affinity_eV": 3.74, "ionisation_energy_hse06_eV": 4.6, "electron_affinity_hse06_eV": 3.6, "gap_at_face_eV": 0.56, "filled_surface_states_above_valence_top_eV": 0.11, "tensile_surface_stress_averaged_over_directions_N_per_m": -0.2, "outer_atoms_move_out_from_slab_middle_A": {"B": -0.25}}, "ground_state": {"method": "r²SCAN", "program": "dft", "energy_above_hull_meV_per_atom": 0, "magnetic_order": "none"}, "notes_on_the_results": {"notes": ["The remaining notes are on the crystal's structure and ground state.", "At its size, the gap in r²SCAN is typically 20 to 40% too narrow, by our tests, and can be under half the real one."]}, "run_times": {"this_property": ["The learned potential PET-OMat, first guess at the structure, which DFT may not use (10 atoms): 11 s on 4 vCPUs (Intel Xeon).", "The learned potential PET-OMat, screening and relaxations of candidate slabs, 3 runs (at most 128 atoms): from 55 s (1 face) to 5.5 min (12 faces) on 16 vCPUs (AMD EPYC), summing to 8.2 min.", "r²SCAN relaxation in a fixed cell, 7 runs (cell with vacuum): from 13 s (30 atoms, 25 k-points, 5 steps) to 30 s (80 atoms, 15 k-points, 4 steps) on 16 vCPUs (AMD EPYC), summing to 2.5 min.", "r²SCAN single point, 2 runs (121 k-points, cell with vacuum): 17 s (30 atoms) and 48 s (50 atoms) on 16 vCPUs (AMD EPYC).", "r²SCAN single point, 7 runs: from 10 s (30 atoms, 16 k-points, cell with vacuum) to 38 s (80 atoms, 24 k-points, cell with vacuum) on 16 vCPUs (AMD EPYC), summing to 2.3 min.", "r²SCAN single point, 2 runs (10 atoms): 10 s (288 k-points) and 18 s (384 k-points) on 4 vCPUs (AMD EPYC).", "r²SCAN single point with band energies (50 atoms, 121 k-points, bands at 20 k-points, cell with vacuum): 60 s on 16 vCPUs (AMD EPYC).", "r²SCAN single point with band energies, 2 runs (cell with vacuum): 38 s (50 atoms, 36 k-points, bands at 38 k-points) and 1.7 min (80 atoms, 24 k-points, bands at 22 k-points) on 16 vCPUs (AMD EPYC).", "r²SCAN single point with band energies, 2 runs (10 atoms, bands at 1 k-point): 6 s (5×5×5 k-mesh) and 7 s (6×6×6 k-mesh) on 4 vCPUs (AMD EPYC).", "HSE06 single point with band energies (10 atoms, 5×5×5 k-mesh, bands at 6 k-points): 15 s on 16 vCPUs (AMD EPYC).", "HSE06 single point, 2 runs (cell with vacuum): 3.8 min (30 atoms, 16 k-points) and 6.2 min (50 atoms, 6 k-points) on 16 vCPUs (AMD EPYC).", "Together these used 7.5 vCPU-hours.", "These runs were for 3 cuts of its faces together."]}}